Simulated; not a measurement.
{"formula": "ThPa2Fe", "space_group": "Cmcm", "property": "Mössbauer parameters", "of": {"nucleus": "57Fe"}, "method": {"name": "r²SCAN", "program": "dft", "known_error": "In our tests its isomer shifts missed 37 measured ones by 0.07 mm/s on average, and its splittings were typically a quarter off, but far more in FeSi, FeP and FeSe and where d orbitals are nearly degenerate."}, "notes": ["The parameters are for atoms at rest. Velocities are for the γ ray of 14.41 keV. The splitting has the sign of eQVzz, for the excited level's tabulated quadrupole moment Q of +160 mb (Stone, IAEA, INDC(NDS)-0833, 2021).", "The isomer shift is against α-iron, at room temperature, from the density at the nucleus by a straight line that is fitted to the measured shifts of 37 sites.", "Spin–orbit coupling is left out, which can move the gradients at and beside Th and Pa. In our tests it moved some heavy elements' by next to nothing, and Bi's in Bi₂Se₃ by over half.", "Where the asymmetry is near 1, the signs and Vzz's axis say little.", "The remaining notes are on the crystal's structure and ground state.", "Few compounds of Pa have been made, so a missing competing phase is likelier than usual.", "r²SCAN puts the magnetic metals Cr, Fe and Co too low in energy beside many of their compounds, so one that has been made can seem unstable, most of all where that element is among its competing phases.", "DFT can miss strong correlation in the 5f bands of protactinium, so the real states at the Fermi level may be quite different."], "values": {"sites": {"Fe": {"isomer_shift_mm_per_s": -0.52, "quadrupole_splitting_mm_per_s": -1.05, "Vzz_1e21_V_per_m2": -5.72, "asymmetry": 0.81, "Vzz_axis": "along b"}}}, "structure": {"cell": {"a": 3.497, "b": 11.268, "c": 9.363}, "sites": [["Th", "4c", 0, 0.0865, 0.25], ["Pa", "8f", 0, 0.3612, 0.0613], ["Fe", "4c", 0, 0.8099, 0.25]], "relaxed_in": "r²SCAN", "starting_structure": "a calculated one from the Alexandria database"}, "ground_state": {"method": "r²SCAN", "program": "dft", "energy_above_hull_meV_per_atom": 3, "magnetic_order": "none"}, "notes_on_the_results": {"notes": ["By Löwdin's projections, Fe's d orbitals hold 6.93 electrons, and dxy + dx²−y² − (dxz + dyz)/2 − dz² is +0.03, with z along the axis of Vzz. These counts move charge from anions to cations, so they compare only between sites with like neighbours, and to about 0.03 electron. A positive imbalance makes Vzz more positive, but uneven p orbitals, which aren't counted, often outweigh it."]}, "run_times": {"this_property": ["r²SCAN single point with electric field gradients, 2 runs (8 atoms): 45 s (1,080 k-points) and 81 s (2,304 k-points) on 16 vCPUs (Intel Xeon).", "r²SCAN single point (8 atoms, 576 k-points): 45 s on 4 vCPUs (AMD EPYC).", "Together these used 37 vCPU-minutes."]}}